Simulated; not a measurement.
{"fragment": "Mo(PF3)5", "formula": "MoP5F15", "covered_by": "O*, 12 in the cell, or 6.8 a nm²", "face": "Mo(110)", "about": "Part of a network of reactions for the thermal atomic layer deposition of Mo on itself. The slab was cut from the crystal at rev-vdW-DF2's lattice (a = 3.149 Å), and is 6.7 Å thick, with its lowest 50% of atoms held. In rev-vdW-DF2's tests of this slab with Cl, CO and an adatom, a finer k-mesh than the energies' moved an energy of adsorption by up to 0.03 eV (1.5%), a wider cell (where the site was the same) by 0.02 eV (0.8%), and more held layers by 0.02 eV (0.9%), where the percentages are of those energies' mean size. ", "method": "Plane-wave PAW DFT in our DFT code. rev-vdW-DF2 made the structures and vibrations, from starts that learned potentials proposed, and r²SCAN+rVV10, optB88-vdW and RPBE are single points on those structures. optB88-vdW is close kin to rev-vdW-DF2, so their agreement shows little. RPBE has no dispersion, so it binds large fragments too weakly, to the slab and to each other. A star marks what is adsorbed. Energies are electronic, with no zero-point energy unless they say so. PET-MAD ran with D3 dispersion. The slab is Mo100, with its lowest 50 atoms held, in a cell of 1.75 nm² by 27.5 Å, with a dipole correction. Its k-mesh is 2×2 shifted for structures and 3×3 for energies, which are extrapolated from a Gaussian smearing of 0.2 eV. Each energy had a search for lower electronic states. rev-vdW-DF2's also tested for a magnet, and the other methods have spin only where it found one. In a bond or a structure the slab's atoms are marked (s) and the layer's (l), and z is from the slab's highest atom under the layer alone. Atoms count as bonded within 1.22 times the sum of their covalent radii plus 0.1 Å, and hollows of different stacking aren't told apart. Wavenumbers are with the slab held still, so by the reduced mass the stretch of a bond to one of its atoms is too low, by up to about half where that atom is much the lighter. The layer is held still too, so the stretch of a heavy atom's bond to one of its light atoms can be several times too low. The layer's copies are spectators, and whatever the equation names is added to them. Every structure has that same count, which stay whole on the slab but are arranged anew, and its energy is taken against the layer alone, as its own search arranged it, which needn't be the lowest way. What is added can squeeze the spectators into the rest of a small cell, which can cost more than on a wide face at this coverage. Only a metal atom that is added, bare or in a complex, may bond to spectators, and not if one of its ligands is their like. Any other bond to one counts as another species, and so as another step. Whether such a layer would form, or last at a process's temperature, isn't tested here.", "the_layer_alone_in_rev-vdW-DF2": {"copies_by_their_bonds": {"O to 3 Mo": 12}}, "known_errors": ["Against 9 binding energies of H, O and small molecules on Ru, Rh and Ir, derived from measurements, the mean absolute error was 0.33 eV (29% of the mean size) in rev-vdW-DF2, 0.49 (43%) in r²SCAN+rVV10, 0.33 (29%) in optB88-vdW and 0.29 (25%) in RPBE. In rev-vdW-DF2, all of them were too strong. RPBE's error is mostly that of NH₃ and two alkanes, which it binds too weakly or not at all. In rev-vdW-DF2, 7 differences between them of over 0.2 eV (0.61 on average) were 25% off, and 100% had the right sign. So rev-vdW-DF2 missed our pass mark (0.2 eV and 25%, with differences under 50% off and 85% right in sign). Trends between faces are barely tested. No measured case had a halogen, a precursor or a large ligand, or was on Mo or a compound.", "In all 26 whole reactions that were checked against tabulated enthalpies (of metal halides, carbonyls and RuO₄), all four methods put the way from the gaseous precursor to the film too far uphill, by a mean 1.6 to 1.9 eV a molecule (47% to 57% of the mean size). Their spread doesn't show this error, and how it's shared among the steps is unknown.", "That check is of clean faces. Among spectators only two values were checked, water's binding among O on Ru and CO's barrier to burning among O on Rh (with 0.44 of a layer, against the measured 0.5), and the mean absolute error was 0.18 eV (20% of the mean size) in rev-vdW-DF2, 0.33 (37%) in r²SCAN+rVV10, 0.18 (21%) in optB88-vdW and 0.27 (30%) in RPBE. These are too few for a pass.", "A lower arrangement may exist. A fragment that is no step's reactant has seldom had such a start.", "Of 161 random states and tops on covered faces, a search twice as long from another seed found one lower by over 0.1 eV for 29 (18%), by 1.12 eV at most, and only a higher one for 25. It found one for 1 of the 2 that had none.", "In 14 random cases with no spin in the narrower cells, VASP's r²SCAN+rVV10 gave the saddles' heights over their two ends within 0.008 eV of this program's on average (1.0% of their mean size), and 0.04 eV at worst."], "search": "The learned potential PET-MAD relaxed 69 starts, and then 48 changes to the lowest. Some were set aside, as it broke up (27 starts); it bonded to a spectator (1 start). Another learned potential relaxed the lowest again. DFT relaxed 4 of the proposed structures.", "reaction": "Mo(solid) + 15 HF(g) + 5 PH3(g) → Mo(PF3)5* + 15 H2(g)", "its_energy_eV": {"covered": {"rev-vdW-DF2": -10.04, "r²SCAN+rVV10": -11.85, "optB88-vdW": -10.87, "RPBE": -4.32, "range": "7.53 eV, 81% of their mean size (1.81 eV without RPBE)", "signs": "agree"}}, "in_rev-vdW-DF2": {"bonded": "Mo to 3 Mo; F to 1 Mo (×3); P to 2 Mo (×2); P to 1 Mo", "bonds_to_the_slab_Å": {"Mo1–Mo(s)": [2.74, 3.12, 3.44], "F2–Mo(s)": [2.27], "P3–Mo(s)": [2.35, 2.88], "F6–Mo(s)": [2.47], "P7–Mo(s)": [2.31, 2.75], "P11–Mo(s)": [3.09], "F13–Mo(s)": [2.31]}, "own_bonds_Å": {"F2–P3": 1.73, "P3–F4": 1.58, "P3–F5": 1.59, "Mo1–P7": 2.98, "F6–P7": 1.66, "Mo1–F8": 2.46, "P7–F8": 1.65, "P7–F9": 1.58, "Mo1–P11": 2.25, "F10–P11": 1.63, "P11–F12": 1.59, "P11–F13": 1.68, "Mo1–P15": 2.27, "F14–P15": 1.62, "P15–F16": 1.58, "P15–F17": 1.58, "Mo1–P19": 2.39, "F18–P19": 1.58, "P19–F20": 1.57, "P19–F21": 1.57}, "bader_charge_e": -1.3, "bader_charges_e": {"Mo1": 0.58, "F2": -0.77, "P3": 1.83, "F4": -0.79, "F5": -0.8, "F6": -0.78, "P7": 1.75, "F8": -0.79, "F9": -0.79, "F10": -0.8, "P11": 1.9, "F12": -0.78, "F13": -0.8, "F14": -0.82, "P15": 2.15, "F16": -0.79, "F17": -0.78, "F18": -0.79, "P19": 2.31, "F20": -0.78, "F21": -0.77}, "work_function_eV": {"the_layer_alone": 5.25, "with_it": 5.75}, "wavenumbers_cm-1": "23 34 40 46 55 60 67 75 83 90 97 99 103 106 111 120 128 158 173 178 184 188 193 194 195 205 210 212 216 222 257 287 312 323 332 332 340 346 348 355 368 373 399 471 475 480 487 501 511 574 624 656 671 692 767 773 792 800 804 826 840 851 860", "to_the_nearest_spectators_Å": ["F10–O(l) 2.70", "F9–O(l) 2.75", "F13–O(l) 2.81"], "structure_Å": "Mo1 0.00 0.00 2.49; F2 0.90 -4.88 2.05; P3 0.34 -3.24 2.08; F4 -0.83 -3.65 3.06; F5 1.46 -2.92 3.16; F6 4.44 -0.05 2.20; P7 2.89 0.50 1.96; F8 2.32 -0.37 3.23; F9 3.13 1.80 2.83; F10 -2.93 -1.72 2.40; P11 -2.23 -0.28 2.68; F12 -2.89 -0.13 4.12; F13 -3.54 0.55 2.03; F14 -0.12 3.37 2.39; P15 -0.19 2.08 3.37; F16 -1.52 2.54 4.10; F17 0.83 2.64 4.44; F18 -0.73 0.25 5.84; P19 -0.17 -0.75 4.75; F20 -1.00 -2.01 5.21; F21 1.19 -1.10 5.46; Mo(s) 1.78 0.31 -0.06; Mo(s) -0.02 -2.32 -0.05; Mo(s) -0.92 0.18 -0.09; Mo(s) 0.86 -4.90 -0.23; Mo(s) 4.53 0.29 -0.24; Mo(s) -3.55 0.15 -0.24; O(l) -3.12 -4.05 1.04; O(l) 2.38 3.77 1.05; O(l) -5.85 1.81 1.05"}, "notes": ["On the clean face it relaxed to Mo(PF2)2(PF3)3* + 2 F*."], "doubts": ["Some of these results are doubtful; see the notes after them."], "notes_on_the_results": {"doubts": ["Mo(PF3)5* is 0.10 eV higher in rev-vdW-DF2 in the lowest pose found with no bond past the usual limit."]}, "run_times": ["a search for a fragment's layers with the learned potential PET-MAD (137 atoms): 3,365 s on 16 vCPUs (AMD EPYC).", "anneals by molecular dynamics, and relaxations with a learned potential, and not DFT (112 atoms): 127 s on one shared H100.", "relaxations with a learned potential, and not DFT, 2 runs (112 to 133 atoms): 1 to 2 s each on one shared H100.", "rev-vdW-DF2 relaxation of a slab in our DFT code, 8 runs (112 to 133 atoms): 146 to 1,808 s each on 16 vCPUs (AMD EPYC, Intel Xeon).", "rev-vdW-DF2 single point on a slab in our DFT code, with a search for lower electronic states, 2 runs (112 atoms): 129 to 618 s each on 16 vCPUs (AMD EPYC, Intel Xeon).", "a search for a fragment's poses with the learned potential PET-MAD (121 atoms): 1,623 s on 16 vCPUs (AMD EPYC).", "a search for a fragment's poses among spectators with the learned potential PET-MAD (133 atoms): 914 s on 16 vCPUs (Intel Xeon).", "a run of our DFT code that needed more memory, 2 runs (112 to 133 atoms): 379 to 622 s each on 16 vCPUs (Intel Xeon).", "rev-vdW-DF2 single point on a slab in our DFT code, with a search for lower electronic states, 2 runs (112 to 133 atoms): 812 to 1,115 s each on 32 vCPUs (Intel Xeon).", "r²SCAN+rVV10 single point on a slab in our DFT code, with a search for lower electronic states, 2 runs (112 to 133 atoms): 294 to 615 s each on 16 vCPUs (AMD EPYC, Intel Xeon).", "optB88-vdW single point on a slab in our DFT code, with a search for lower electronic states, 2 runs (112 to 133 atoms): 176 to 198 s each on 16 vCPUs (AMD EPYC).", "RPBE single point on a slab in our DFT code, with a search for lower electronic states, 2 runs (112 to 133 atoms): 214 to 298 s each on 16 vCPUs (Intel Xeon).", "rev-vdW-DF2 force constants of an adsorbate by finite differences in our DFT code, 4 runs (133 atoms): 2,460 to 4,450 s each on 16 vCPUs (AMD EPYC, Intel Xeon)."]}